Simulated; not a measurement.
{"formula": "Zr4SiC2Sb", "space_group": "P-6m2", "property": "plasma frequency and Fermi velocity", "method": {"name": "r²SCAN", "program": "The DFT code and BoltzTraP2 26.3.1", "known_error": "In our tests on 28 metals, its plasma frequencies missed the measured ones by 13% in the median and were mostly too high, most of all in the magnets Fe and FeSn, at 1.7 and 2.6 times the measured."}, "notes": ["BoltzTraP2 interpolated the bands from 840 irreducible k-points. The sums over the Fermi surface are at 300 K, without spin–orbit coupling. The plasma frequency is Drude's, unscreened. All electrons are taken to have one mean free path λ, which isn't calculated. Correlations that make electrons heavier are left out."], "values": {"plasma_frequency_eV": 4.56, "rms_fermi_velocity_1e5_m_per_s": 5.49, "resistivity_times_mean_free_path_1e-16_ohm_m2": 13.4, "lowest_plasma_frequency_eV": 3.32, "highest_plasma_frequency_eV": 5.07, "resistivity_times_mean_free_path_along_best_axis_1e-16_ohm_m2": 11.1, "resistivity_times_mean_free_path_along_worst_axis_1e-16_ohm_m2": 22.2}, "structure": {"cell": {"a": 3.384, "c": 13.777}, "sites": [["Zr", "2g", 0, 0, 0.3332], ["Zr", "2h", "1/3", "2/3", 0.1498], ["Si", "1a", 0, 0, 0], ["C", "2i", "2/3", "1/3", 0.2424], ["Sb", "1d", "1/3", "2/3", 0.5]], "relaxed_in": "r²SCAN", "starting_structure": "a calculated one from the Open Quantum Materials Database"}, "ground_state": {"method": "r²SCAN", "program": "dft", "energy_above_hull_meV_per_atom": 102, "magnetic_order": "none"}, "notes_on_the_results": {"notes": ["The plasma frequency is 5.07 eV in the ab plane and 3.32 along c, with a root mean square of 4.56. On their own k-mesh, these sums have 0.45 states per eV and atom at the Fermi level.", "The resistivity times λ is 11.1 × 10⁻¹⁶ Ω m² in the ab plane and 22.2 along c, with a harmonic mean of 13.4."]}, "run_times": {"this_property": ["r²SCAN single point with band energies, 2 runs (8 atoms, 432 k-points): 14 s (bands at 72 k-points) and 19 s (bands at 120 k-points) on 4 vCPUs (Intel Xeon).", "r²SCAN single point with band energies, 5 runs (8 atoms, 432 k-points): from 7 s (bands at 320 k-points) to 18 s (bands at 840 k-points) on 16 vCPUs (AMD EPYC), summing to 57 s.", "BoltzTraP2, band interpolation and Boltzmann transport, 4 runs (8 atoms, 7 bands): from 7 s (300 irreducible k-points) to 11 s (840 irreducible k-points) on 4 vCPUs (Intel Xeon), summing to 34 s.", "Together these used 20 vCPU-minutes."]}}